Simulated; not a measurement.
{"step": "SiFI3* → SiFI2* + I*", "face": "TaSi₂(10-12)", "about": "Part of a network of reactions for the thermal atomic layer deposition of TaSi2 on itself. The slab was cut from the crystal at rev-vdW-DF2's lattice (a = 4.800, c = 6.586 Å), and is 7.6 Å thick, with its lowest 52% of atoms held and Si outermost. In rev-vdW-DF2 it had the lowest surface energy of 24 endings of 6 low-index faces that aren't polar, each in its smallest cell, at chemical potentials midway between those of the film's equilibria with its two neighbouring solids. In rev-vdW-DF2's tests of this slab with Cl, CO and an adatom, a finer k-mesh than the energies' moved an energy of adsorption by up to 0.009 eV (0.6%), a wider cell (where the site was the same) by 0.01 eV (0.7%), and more held layers by 0.06 eV (3.8%), where the percentages are of those energies' mean size.", "method": "Plane-wave PAW DFT in our DFT code. rev-vdW-DF2 made the structures and vibrations, from starts that learned potentials proposed, and r²SCAN+rVV10, optB88-vdW and RPBE are single points on those structures. optB88-vdW is close kin to rev-vdW-DF2, so their agreement shows little, and RPBE has no dispersion, so it binds large fragments too weakly. A star marks what is adsorbed. Each fragment is alone in its cell on a clean face, where a film that grows is crowded and rough. Energies are electronic, with no zero-point energy unless they say so. The slab is Ta27Si60, with its lowest 45 atoms held, in a cell of 1.53 nm² by 27.5 Å, with a dipole correction. Its k-mesh is 2×2 shifted for structures and 3×3 shifted for energies, which are extrapolated from a Gaussian smearing of 0.2 eV. Each energy had a search for lower electronic states. rev-vdW-DF2's also tested for a magnet, and the other methods have spin only where it found one. Wavenumbers are with the slab held still, so by the reduced mass the stretch of a bond to one of its atoms is too low, by up to about half where that atom is much the lighter. Reactants and products are each at their lowest found, and apart, from runs that aren't among those timed here. For a metal complex that any cycle doses, a whole silane, H2, O2, O3 and N2O, that is only among the forms in which it lands from the gas. Free molecules and solids were relaxed in rev-vdW-DF2 too, in cells and meshes of their own, and each method has one cutoff for them and the slab. Atoms count as bonded within 1.22 times the sum of their covalent radii plus 0.1 Å, and hollows of different stacking aren't told apart.", "search": "The learned potential PET-MAD began 18 scans and 40 guesses with the bonds half made, and refined the lowest, which it also tried at 24 other places. Another learned potential climbed from 32 copies of the lowest tops. DFT tried 3 of the lowest paths, and a lower one may exist. Moves between sites and conformers are taken to be faster than the step. One calculator jumped between all these structures, which is the likely cause of any warning on its trajectory's energy.", "known_errors": ["Against 15 barriers of small molecules on Ru, Rh, Ir and NiAl, derived from measurements (three are those of functionals that match molecular beams, one of them RPBE), the mean absolute error was 0.41 eV (46% of the mean size) in rev-vdW-DF2, 0.50 (55%) in r²SCAN+rVV10, 0.35 (39%) in optB88-vdW and 0.16 (18%) in RPBE. On average rev-vdW-DF2 put the 7 from the gas 0.56 eV (77%) too low, the 5 splittings on the surface 0.29 eV (31%) too low and the 3 recombinations 0.28 eV (22%) too high. In rev-vdW-DF2, 29 differences between them of over 0.2 eV (0.87 on average) were 58% off, and 86% had the right sign. So rev-vdW-DF2 missed our pass mark (0.2 eV and 25%, with differences under 50% off and 85% right in sign). RPBE met it. Trends between faces are barely tested. No measured case had a halogen, a precursor or a large ligand, or was on Mo or a silicide.", "A random 162 steps were searched again on PET-MAD alone, about three times as hard and from another seed. In rev-vdW-DF2 its top was over 0.1 eV lower (about 14% of a typical barrier) in 24, and that much higher in 11. Only 10 of the lower ones were converged saddles that lead to the products, and those were at most 0.5 eV lower.", "As a test of the program alone, VASP made r²SCAN+rVV10 single points on the same structures for 1099 steps of smaller fragments without spin. Its barriers differed from our DFT code's by a mean 0.004 eV (0.6% of their mean size), and by at most 0.03."], "outcome": "The top is a saddle that was converged on DFT's forces, with a negative curvature along its mode. DFT relaxations from its two sides gave the structures before and after it. Those could stop at 0.05 eV/Å, so either may be a shelf and no true minimum.", "top_above_the_reactants_eV": {"rev-vdW-DF2": 0.13, "r²SCAN+rVV10": 0.22, "optB88-vdW": 0.17, "RPBE": 0.29, "range": "0.16 eV, 79% of their mean size (0.09 eV without RPBE)"}, "top_above_the_free_molecule_eV": {"rev-vdW-DF2": -0.53, "r²SCAN+rVV10": -0.42, "optB88-vdW": -0.61, "RPBE": 0.6, "range": "1.21 eV, 224% of their mean size (0.19 eV without RPBE)", "signs": "differ, but only by RPBE's"}, "reaction_energy_eV": {"rev-vdW-DF2": -1.66, "r²SCAN+rVV10": -1.65, "optB88-vdW": -1.51, "RPBE": -1.06, "range": "0.60 eV, 41% of their mean size (0.15 eV without RPBE)", "signs": "agree"}, "rates": {"about": "By transition-state theory, at kT/h over the highest in free energy of the top and the two sides, with no tunnelling, diffusion or count of equivalent paths. Where two fragments meet, a constant is per site, and is to be multiplied by both coverages. The adsorbate's atoms vibrate harmonically on a rigid slab, with imaginary modes and those under 50 cm⁻¹ raised to that, which understates the entropy of what is loosely bound.", "°C": [200, 300, 400], "forward": {"rev-vdW-DF2_zero_point_change_to_the_top_eV": -0.02, "rev-vdW-DF2_prefactor_over_the_top_at_300_°C_per_s": "3.3e+12", "log10_rate_constant_per_s": {"rev-vdW-DF2": [11.3, 11.6, 11.7], "r²SCAN+rVV10": [10.3, 10.7, 11.0], "optB88-vdW": [10.9, 11.2, 11.4], "RPBE": [9.6, 10.1, 10.5], "range": [1.7, 1.5, 1.2], "range_without_RPBE": [1.0, 0.9, 0.7]}}, "backward": {"rev-vdW-DF2_zero_point_change_to_the_top_eV": 0.0, "rev-vdW-DF2_prefactor_over_the_top_at_300_°C_per_s": "5.1e+12", "log10_rate_constant_per_s": {"rev-vdW-DF2": [-6.4, -3.0, -0.7], "r²SCAN+rVV10": [-7.2, -3.7, -1.3], "optB88-vdW": [-5.2, -2.1, 0.1], "RPBE": [-1.7, 0.8, 2.6], "range": [5.5, 4.5, 3.9], "range_without_RPBE": [2.0, 1.6, 1.4]}}, "from_the_gas": {"about": "Of an ideal gas that is trapped at every collision, and then either leaves or takes this step, on 15 sites a nm².", "collisions_per_site_and_s_at_10_Pa": [3900.0, 3500.0, 3300.0], "log10_chance_per_collision": {"rev-vdW-DF2": [-0.2, -0.6, -1.1], "r²SCAN+rVV10": [-0.9, -1.4, -1.8], "optB88-vdW": [0.0, -0.2, -0.6], "RPBE": [-11.8, -10.4, -9.5], "range": [11.8, 10.2, 8.9], "range_without_RPBE": [0.9, 1.2, 1.2]}}}, "in_rev-vdW-DF2": {"apart": {"SiFI3*": "no bond to the slab", "SiFI2*": "Si to 1 Ta; I to 1 Si and 1 Ta", "I*": "I to 1 Si and 2 Ta"}, "along_the_path": {"before": {"eV_against_the_top_on_the_structures_mesh": -0.01, "parting_Si2–I5_Å": 2.59, "bonded": "I to 1 Ta"}, "top": {"eV_against_the_top_on_the_structures_mesh": 0.0, "parting_Si2–I5_Å": 2.68, "bonded": "I to 1 Si and 1 Ta"}, "after": {"eV_against_the_top_on_the_structures_mesh": -1.44, "parting_Si2–I5_Å": 3.78, "bonded": "Si to 1 Si; I to 1 Ta; I to 1 Si and 1 Ta"}}, "at_the_top": {"bonds_to_the_slab_Å": {"I5–Si(s)": [3.0], "I5–Ta(s)": [3.0]}, "own_bonds_Å": {"F1–Si2": 1.61, "Si2–I3": 2.48, "Si2–I4": 2.47, "Si2–I5": 2.68}, "bader_charge_e": -0.21, "bader_charges_e": {"F1": -0.85, "Si2": 1.71, "I3": -0.4, "I4": -0.4, "I5": -0.26}, "work_function_eV": {"clean": 4.94, "with_it": 5.06}, "d_band_centre_of_the_bonded_atoms_when_clean_eV": 0.61, "largest_move_of_a_slab_atom_Å": 0.14, "wavenumbers_cm-1": "24i 9 20 29 38 40 62 66 86 129 172 184 338 384 817", "structure_Å": "F1 0.00 0.00 4.66; Si2 -0.40 -0.69 3.26; I3 -2.82 -0.19 2.99; I4 0.01 -3.10 3.54; I5 1.32 0.65 1.69; Ta(s) 1.73 -0.24 -1.15; Si(s) 2.66 2.31 -0.42"}}, "notes": ["SiFI3* is taken as it lands from the gas, with no full bond from its Si to the slab. A form with one may be much lower, and may be the one in which it lands on another face.", "In RPBE the reactant lies above the free molecule at this structure, so that method's rates here mean little."], "notes_on_the_results": {"doubts": ["I* moves an atom of the slab by 1.39 Å, so it doesn't simply lie on the face as that was cut."]}, "run_times": ["a search for a fragment's poses with the learned potential PET-MAD (92 atoms): 554 s on 16 vCPUs (Intel Xeon).", "a search for a step's saddles with the learned potential PET-MAD (92 atoms): 1,254 s on 16 vCPUs (Intel Xeon).", "rev-vdW-DF2 search for a saddle and its ends in our DFT code, with the learned potential PET-MAD choosing the steps, 2 runs (92 atoms): 289 to 6,955 s each on 16 vCPUs (AMD EPYC, Intel Xeon).", "rev-vdW-DF2 relaxation of a slab in our DFT code (87 atoms): 36 s on 16 vCPUs (AMD EPYC).", "rev-vdW-DF2 single point on a slab in our DFT code, with a search for lower electronic states, 3 runs (87 to 92 atoms): 43 to 1,028 s each on 16 vCPUs (AMD EPYC, Intel Xeon).", "r²SCAN+rVV10 single point on a slab in our DFT code, with a search for lower electronic states, 2 runs (87 to 92 atoms): 309 to 373 s each on 16 vCPUs (AMD EPYC, Intel Xeon).", "optB88-vdW single point on a slab in our DFT code, with a search for lower electronic states, 2 runs (87 to 92 atoms): 106 to 112 s each on 16 vCPUs (AMD EPYC).", "RPBE single point on a slab in our DFT code, with a search for lower electronic states, 2 runs (87 to 92 atoms): 67 to 85 s each on 16 vCPUs (AMD EPYC, Intel Xeon).", "searches for saddles and their ends with a learned potential, and not DFT (92 atoms): 27 s on one shared H100.", "rev-vdW-DF2 force constants of an adsorbate by finite differences in our DFT code (92 atoms): 739 s on 16 vCPUs (AMD EPYC)."]}